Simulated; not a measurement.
{"formula": "CaZn3O4", "space_group": "Cm", "property": "point defect", "of": {"defect": "Cl on O's site", "site": ["O", "2a", 0.3087, 0, 0.2922]}, "method": {"name": "HSE06 supercell at one k-point, with the atoms held where r²SCAN left them after a search in PBEsol, and corrected for its size", "program": "VASP 6.6.1, with our DFT code for the band gap and the permittivities, and pydefect 0.10.1 for the correction"}, "notes": ["Only the nearest neighbours are listed, so longer bonds may be left out.", "The remaining notes are on the crystal's structure and ground state.", "The gap of an oxide of Zn, Cd, In or tetravalent Sn in r²SCAN is often half the real one."], "caution": "Some of these results are doubtful; see the notes after them.", "values": {"host_band_gap_eV": 3.02, "stable_charges": [1, 0], "transition_levels": [{"charges": "+1/0", "above_valence_band_eV": 2.98, "below_conduction_band_eV": 0.04, "kind": "shallow donor"}]}, "structure": {"cell": {"a": 12.103, "b": 3.374, "c": 5.784, "beta": 117.89}, "sites": [["Ca", "2a", 0, 0, 0], ["Zn", "2a", 0.2402, 0, 0.8913], ["Zn", "2a", 0.5006, 0, 0.4877], ["Zn", "2a", 0.7557, 0, 0.4133], ["O", "2a", 0.0552, 0, 0.6887], ["O", "2a", 0.3087, 0, 0.2922], ["O", "2a", 0.5742, 0, 0.2545], ["O", "2a", 0.7935, 0, 0.7895]], "relaxed_in": "r²SCAN", "starting_structure": "a calculated one from the Alexandria database"}, "ground_state": {"method": "r²SCAN", "program": "our DFT code", "energy_above_hull_meV_per_atom": 100, "magnetic_order": "none"}, "notes_on_the_results": {"notes": ["Charges from +1 to −1 were calculated, in a supercell of 72 atoms whose images lie 10.1 Å apart. There, at one mean-value k-point, away from Γ, VASP relaxed twelve defect structures with PBEsol, and then, with r²SCAN, the best at each charge that the defect held. A relaxation stops, often at its first step in the second functional, once it is predicted to gain under 4 meV more in the first or 8 meV in the second, and that gain is counted. One that runs out of steps may have up to 50 meV left. The size correction (after Kumagai and Oba) uses a static permittivity of 8.8 to 9.5 by axis. Of three sites it is on the one that is lowest at a charge of +1, by 0.85 and 1.59 eV in PBEsol. Its other charges were started only there, and on another site its levels may differ. Of the four sites that O has, only three were calculated.", "VASP then ran HSE06 on two of the defect's structures and on the perfect cell, with the atoms held. Those are the states that were stable in r²SCAN or might become so, and the hybrid hasn't tested any other charge. The valence-band top is the perfect cell's highest level, moved by r²SCAN's step from its k-point to the true top, and the gap of 3.0 eV is HSE06's by our DFT code.", "As the Fermi level rises through the gap, the defect's charge goes from +1 to 0. (+1/0) is shallow: no deeper state of its electron was found, and a hydrogen-like model with a calculated band mass of 0.26 free-electron masses binds it by roughly 0.043 eV. No negative state was found to be stable in the gap.", "Counting from the valence-band top, the study from r²SCAN's energies, in the same gap, has (+1/0) shallow, about 0.043 eV from the conduction-band bottom by a hydrogen-like model.", "At a charge of +1, it has 4 Zn at 2.46 to 2.59 Å and 1 Ca at 3.32 Å, where O had 4 Zn at 2.05 Å and 1 Ca at 3.30 Å.", "In HSE06 some of the charge is in a band at a charge of 0, so that state is left out.", "At a charge of −1 the extra electrons spread widely from each of the search's usual starting structures that settled in PBEsol, whose conduction band lies too low. So four distorted starting structures were relaxed again at a k-point where that band lies 0.95 eV higher. None gave a settled structure with those electrons localised in the gap. A DX centre isn't ruled out.", "These further numbers aren't settled. A state at a charge of 0 isn't counted, since some of the charge is in a band. If it is counted, then by HSE06's own states, at +1 and 0, (+1/0) lies 0.47 eV inside the conduction band. The energy of so spread an electron depends on the cell. At its one k-point, the perfect crystal's lowest empty level lies 0.75 eV above the conduction-band bottom, and the electron gains up to 0.14 eV by exchange with itself.", "A shallow level's depth isn't the hybrid's own, since the model takes its mass and permittivity from the study in r²SCAN. HSE06 often makes so wide a gap too narrow, by a few tenths of an eV or, in the widest, by over 2 eV, so levels may lie further from one edge or both than is given, and one just inside the true gap may be missed.", "The remaining notes are on the crystal's structure and ground state.", "Learned potentials relaxed some other structures of this formula and put them higher, and DFT didn't calculate them, so one may still be lower."], "on_the_method": {"known_error": "Twenty donors' levels were 0.13 eV from measured ones on average, but the eight deeper than 0.1 eV were 0.3 off and the worst 1.2."}}, "run_times": {"this_property": ["Our DFT code, r²SCAN single point (8 atoms, 96 k-points): 8 s on 4 vCPUs (AMD EPYC).", "Our DFT code, HSE06 single point with band energies (8 atoms, 108 k-points, bands at 1 k-point): 39 s on 16 vCPUs (AMD EPYC).", "Our DFT code, r²SCAN single point with band energies (8 atoms, 225 k-points, bands at 4 k-points): 11 s on 4 vCPUs (AMD EPYC).", "Our DFT code, r²SCAN DFPT Γ-point phonons, permittivity and Born charges with their ground state (8 atoms, 135 k-points, further k-points of its own for the field's response): 37 s on 16 vCPUs (AMD EPYC).", "pydefect, finite-size charge corrections, 12 runs: 2 to 3 s each on 4 vCPUs (Intel Xeon), summing to 29 s.", "Its runs, timed or not, include those on the perfect crystal, and the semilocal search for the defect's structures."]}}